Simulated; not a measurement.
{"formula": "CsAuSnS3", "space_group": "C2/m", "property": "Mössbauer parameters", "of": {"nucleus": "119Sn"}, "method": {"name": "r²SCAN+rVV10", "program": "dft", "known_error": "In our tests its isomer shifts missed 27 measured ones by 0.12 mm/s on average, and its splittings were typically a quarter off, and too large for tin(II)."}, "notes": ["The parameters are for atoms at rest. Velocities are for the γ ray of 23.87 keV. The splitting has the sign of eQVzz, for the excited level's tabulated quadrupole moment Q of −132 mb (Stone, IAEA, INDC(NDS)-0833, 2021).", "The isomer shift is against CaSnO₃ or SnO₂, from the density at the nucleus by a straight line that is fitted to the measured shifts of 27 sites. How well it ranks similar crystals hasn't been tested.", "Spin–orbit coupling is left out, which can move the gradients at and beside Au and Sn. In our tests it moved some heavy elements' by next to nothing, and Bi's in Bi₂Se₃ by over half.", "The remaining notes are on the crystal's structure and ground state.", "The gap in r²SCAN+rVV10 is typically 20 to 30% too narrow, by our tests."], "values": {"sites": {"Sn": {"isomer_shift_mm_per_s": 1.41, "quadrupole_splitting_mm_per_s": -1.12, "Vzz_1e21_V_per_m2": 12.4, "asymmetry": 0.76, "Vzz_axis": "at 88° to its shortest bond (to S)"}}}, "structure": {"cell": {"a": 13.696, "b": 7.508, "c": 7.73, "beta": 114.17}, "sites": [["Cs", "4i", 0.1599, 0, 0.7631], ["Au", "4g", 0, 0.2204, 0], ["Sn", "4i", 0.4221, 0, 0.6178], ["S", "4i", 0.3827, 0, 0.2772], ["S", "8j", 0.1348, 0.2251, 0.3002]], "relaxed_in": "r²SCAN+rVV10", "starting_structure": "a calculated one from the Alexandria database"}, "ground_state": {"method": "r²SCAN+rVV10", "program": "dft", "energy_above_hull_meV_per_atom": 23, "magnetic_order": "none"}, "notes_on_the_results": {"notes": ["By Löwdin's projections, Sn's valence shell holds 1.18 s and 1.99 p electrons, of which the p orbital along the axis of Vzz holds 0.63 electrons, and the two across it 0.68 each on average. These counts move charge from anions to cations, so they compare only between sites with like neighbours, and to about 0.03 electron. In our tests an imbalance of under 0.2 electron followed the gradient poorly. In a few test crystals an s electron was worth about +3.6 mm/s of shift, and a p electron −0.4."]}, "run_times": {"this_property": ["r²SCAN+rVV10 single point with electric field gradients (12 atoms, 120 k-points): 9 s on 16 vCPUs (AMD EPYC).", "r²SCAN+rVV10 single point (12 atoms, 120 k-points): 10 s on 16 vCPUs (AMD EPYC).", "Together these used 5.1 vCPU-minutes."]}}